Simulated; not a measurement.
{"formula": "SrMg2MnN4", "space_group": "Pmn2_1", "property": "electric field gradients and quadrupole couplings", "method": {"name": "r²SCAN", "program": "dft", "known_error": "In our tests on 74 crystals, none a known magnet or with a U, 83 quadrupole couplings lay typically 10% from the measured ones, but small ones can be far off, and in four salts with nearly degenerate d orbitals Fe's Mössbauer splittings were mostly 1.6 to 3 times too large."}, "notes": ["The gradients are for atoms at rest. Vzz is the tensor's principal value of largest size. A coupling is the size of eQVzz/h, for the isotope's tabulated quadrupole moment Q (Stone, IAEA, INDC(NDS)-0833, 2021). A site's number counts its element's sites in the structure's order.", "The gradients are those of the magnetic state, whose order, uneven filling of the orbitals or slight distortion can give a site a gradient or an asymmetry that the structure's symmetry forbids. Where it makes a site's atoms differ, the largest is given. An NQR line leaves out the hyperfine field of that order, which would split it.", "The remaining notes are on the crystal's structure and ground state.", "r²SCAN can give a metal moments that are too large, or that the real one lacks, and can choose the wrong order."], "caution": "Some of these results are doubtful; see the notes after them.", "values": {"sites": {"Sr": {"Vzz_1e21_V_per_m2": 4.55, "asymmetry": 0.26, "isotope": "87Sr", "quadrupole_coupling_size_MHz": 33.6, "highest_NQR_line_MHz": 5.57}, "Mg": {"Vzz_1e21_V_per_m2": 1.19, "asymmetry": 0.47, "isotope": "25Mg", "quadrupole_coupling_size_MHz": 5.71, "highest_NQR_line_MHz": 1.65}, "Mn": {"Vzz_1e21_V_per_m2": 6.01, "asymmetry": 0.0, "Vzz_axis": "at 54° to its shortest bond (to N)", "isotope": "55Mn", "quadrupole_coupling_size_MHz": 47.9, "highest_NQR_line_MHz": 14.4}, "N1": {"Vzz_1e21_V_per_m2": -2.12, "asymmetry": 0.99, "isotope": "14N", "quadrupole_coupling_size_MHz": 1.05, "highest_NQR_line_MHz": 1.05}, "N2": {"Vzz_1e21_V_per_m2": -2.6, "asymmetry": 0.36, "isotope": "14N", "quadrupole_coupling_size_MHz": 1.28, "highest_NQR_line_MHz": 1.08}, "N3": {"Vzz_1e21_V_per_m2": -1.93, "asymmetry": 0.83, "isotope": "14N", "quadrupole_coupling_size_MHz": 0.956, "highest_NQR_line_MHz": 0.916}}}, "structure": {"cell": {"a": 7.287, "b": 5.54, "c": 5.372}, "sites": [["Sr", "2a", 0, 0.1647, 0], ["Mg", "4b", 0.2437, 0.3283, 0.4863], ["Mn", "2a", 0, 0.8014, 0.4755], ["N", "2a", 0, 0.1184, 0.5119], ["N", "2a", 0, 0.7398, 0.1586], ["N", "4b", 0.191, 0.6754, 0.6105]], "relaxed_in": "r²SCAN", "starting_structure": "a calculated one from the Alexandria database"}, "ground_state": {"method": "r²SCAN", "program": "dft", "energy_above_hull_meV_per_atom": 137, "magnetic_order": "ferromagnetic", "kind_of_order_is_decided_in_this_method": false}, "notes_on_the_results": {"notes": ["Among the atoms of Mn, Vzz lies along 2 different directions.", "By Löwdin's projections, Mn's d orbitals hold 5.35 electrons, and dxy + dx²−y² − (dxz + dyz)/2 − dz² is +0.24, with z along the axis of Vzz. These counts move charge from anions to cations, so they compare only between sites with like neighbours, and to about 0.03 electron. A positive imbalance makes Vzz more positive, but uneven p orbitals, which aren't counted, often outweigh it.", "At Sr, Mg, N1, N2 and N3, a coarser mesh of k-points may change the gradient by up to a quarter, or by 0.04 × 10²¹ V/m² where it is small.", "Where the asymmetry is near 1, Vzz's sign and axis say little.", "The remaining notes are on the crystal's structure and ground state.", "The magnetic order is undecided, since the lowest states are too close to rank with confidence.", "The gap depends on the order: in r²SCAN and on the same k-points, another state, with opposed spins and no net moment, has a gap of 0.22 eV.", "The ground state's bands, in r²SCAN, touch or overlap only slightly, and that functional can close a real gap."]}, "run_times": {"this_property": ["r²SCAN single point with electric field gradients, 2 runs (16 atoms, spin-polarised): 56 s (420 k-points) and 1.7 min (864 k-points) on 16 vCPUs (Intel Xeon).", "r²SCAN single point (16 atoms, 512 k-points, spin-polarised): 92 s on 16 vCPUs (Intel Xeon).", "Together these used 66 vCPU-minutes."]}}